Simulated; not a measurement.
{"formula": "PbFeGe3O7(OH)2·H2O", "space_group": "P2_1/m", "property": "altermagnetism and spin splitting", "method": {"name": "r²SCAN+U (U = 2.5 eV on Fe)", "program": "dft", "known_error": "Its classing of a given order agreed with a second analysis for all 137 antiferromagnets in our tests, so it is as sure as the calculated order and structure."}, "notes": ["The values leave out spin–orbit coupling.", "The remaining notes are on the crystal's structure and ground state.", "In our tests on oxides, the gap in r²SCAN with a U missed measured ones by 0.5 eV on average, and was about as often too wide as too narrow.", "With spin–orbit coupling a gap in r²SCAN+U is usually too narrow, so it needn't be nearer the real one than the gap without.", "r²SCAN+U can choose the wrong magnetic order, or give one to a crystal that really has none."], "caution": "The crystal's structure or ground state is in some doubt; see the notes after the results.", "values": {"is_altermagnet": false, "largest_spin_moment_within_a_sphere_μB": 3.45, "best_other_order_less_best_altermagnet_meV_per_magnetic_atom": -2.3}, "structure": {"cell": {"a": 5.414, "b": 13.59, "c": 5.91, "beta": 111.95}, "sites": [["Pb", "2e", 0.3234, 0.25, 0.149], ["Fe", "2a", 0, 0, 0], ["Ge", "2d", 0.5, 0, 0.5], ["Ge", "4f", 0.0023, 0.629, 0.4639], ["O", "2e", 0.0735, 0.25, 0.4739], ["O", "2e", 0.6835, 0.25, 0.9559], ["O", "4f", 0.1387, 0.1129, 0.8514], ["O", "4f", 0.1596, 0.0616, 0.3749], ["O", "4f", 0.3468, 0.6111, 0.5999], ["O", "4f", 0.3965, 0.5565, 0.1893], ["H", "4f", 0.3457, 0.6906, 0.1447], ["H", "4f", 0.4552, 0.0601, 0.867]], "relaxed_in": "r²SCAN+U (U = 2.5 eV on Fe)", "starting_structure": "a calculated one from the Materials Project"}, "ground_state": {"method": "r²SCAN+U", "program": "dft", "energy_above_hull_meV_per_atom": 0, "magnetic_order": "antiferromagnetic"}, "notes_on_the_results": {"notes": ["In the calculated order, spins are parallel out to 5.41 Å, and opposed in all of the Fe–Fe pairs at 5.91 Å and in all at 6.35 Å. The real crystal's pattern can be another.", "It isn't an altermagnet, since a translation takes one spin's atoms to the other's, which makes the two spins' bands the same at every k-point. Of the orders that were searched, the best altermagnet lies 2.3 meV per Fe higher. That compares the best order of each sort on the structure and k-points of the search's rougher runs, and so leaves out what each gains by relaxing.", "The remaining notes are on the crystal's structure and ground state.", "The ground state's band edges weren't searched for again with spin–orbit coupling, so its gap with that may be too wide."]}}